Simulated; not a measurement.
{"title": "PF₃ breaking its P–F bond, on bare Si₀.₅Ge₀.₅(100), with buckled dimers (p(2×2))", "sort": "an etchant's dissociation", "process": "chemical etching, by neutral molecules or atoms in a vacuum, with no ions, light or solvent", "equation": "the surface + PF₃(g) → F (on 1 Si) + PF₂ (on 1 Ge)", "notation": "A star marks an atom that is bound to the rest of the solid, a dot a dangling bond, and (g) one molecule or atom in the gas.", "surface": "bare Si₀.₅Ge₀.₅(100), with buckled dimers (p(2×2)).", "molecules": ["PF₃, phosphorus trifluoride"], "series": [{"series": "A molecule breaks one of its bonds on a bare surface (the surface: bare Si₀.₅Ge₀.₅(100), with buckled dimers (p(2×2)))", "what_changes": "the etchant", "here": "PF₃"}, {"series": "A molecule breaks one of its bonds on a bare surface (the etchant: PF₃)", "what_changes": "the surface and its site", "here": "bare Si₀.₅Ge₀.₅(100), with buckled dimers (p(2×2))"}], "method": {"slab": "The slab was cut from the bulk crystal, with 7 atomic layers and an H-capped back. The lowest 2 layers and their H are held. For this record DFT relaxed all but the 32 held atoms of the slab's 72 (Ge₂₈Si₂₈H₁₆), in a periodic cell of 11.07 by 11.07 Å at 90° (1.22 nm²) that is 25 Å high. The cell's sides and the held atoms' places were set beforehand, with our DFT code, another plane-wave PAW code.", "dft": "Plane-wave PAW DFT in VASP 6.6.1, with a cutoff of 500 eV, a 2×2 mesh of k-points shifted from Γ by 0.5 and 0.5 of a step, Gaussian smearing of 0.01 eV and a dipole correction. Each gas is one molecule in a box, at the same cutoff. The PAW datasets are VASP's F_GW_new, Ge_GW, Ge_d, H_GW, P_h and Si, whose projectors are applied in real space on slabs. Of an element's two, the one with the d shell as valence is for its atoms in the bonds that the search named, those that leave, those bound to N, O or F before the step, and a gas's. Structures were converged on r²SCAN+rVV10's own forces, to 0.03 eV/Å unless a doubt says otherwise, by our optimiser, in which a learned potential only chooses the next point. Each energy is then a single point from a fresh start, with its total moment held at a whole number. Where a closed shell on a slab had orbitals that polarise easily, or a narrow gap, a start with opposed moments was tried too, and a triplet if that won, if the gap was narrow or, in r²SCAN+rVV10, if one atom had filled and empty levels close together. A molecule with a small gap was tried at other total moments. Other methods began from r²SCAN+rVV10's moments, and on a slab kept an open shell's total. The lowest state is given, and that search can miss a lower one. The values in HSE06-D3(BJ), rev-vdW-DF2 and RPBE are such single points on r²SCAN+rVV10's structures, and not those methods' own minima or saddles. RPBE has no dispersion term, so can put a state that dispersion binds, as it does a large adsorbed molecule, far too high. Short launches in RPBE start each run, seed its spins, and print the charges of r²SCAN+rVV10's orbitals, which they then hold still. Their energies and forces, of which VASP can warn, aren't used. HSE06's exact exchange is on VASP's coarser grid (PRECFOCK = Fast), which by an estimate puts about 1% of such cases off by 0.02 to 0.05 eV, or over 10% of a small value.", "search": "Paths were searched with the potential PET-MAD (PET-MAD-S 1.6, learned from r²SCAN without spin), with D3(BJ) added. From 16 choices of reacting atoms it relaxed 104 poses with the bonds half made, tried to climb from 17 of them to saddles, and drove the bonds from 10 other starts, and found 8 paths, repeats included. The choices were of these sorts: with only F drawn to Ge; with only F drawn to Si; with F drawn to Si and P to Ge; with F drawn to Ge and P to Si; with F drawn to Ge and P to Ge. 4 of the lowest paths were then tried in DFT. The record gives one that runs downhill from the gas if there is one, and otherwise the lowest, preferring those without side reactions. Each saddle has a negative curvature in DFT, and was followed down on both sides. A lower path, or another reaction altogether, may exist. Any barrier between the gas and the path's start wasn't searched for in DFT. Beside those counts, a second search from 40 new starts, with another learned potential, offered DFT no further path. The lowest product was sought from poses of the whole gas, and then by 211 relaxations in another learned potential, with the fragments set down at random sites or as in like cases' products. DFT relaxed 4 of the forms that those searches gave. The times that are listed leave out those searches' runs on the potentials.", "zero_point_terms": "They are harmonic, from the vibrations of 8 atoms at and around the reacting bonds, with all the others held. DFT's are from central differences of 0.03 Å, which soften the turning of an X–H, so that a free H₂'s or HF's reads up to about 200i cm⁻¹. "}, "known_errors": ["This sort of step hasn't been checked against measurements. Where 17 saddles from the same search were set against experiments, mostly for small molecules on silicon and metals, r²SCAN+rVV10's energy from the gas was off by 0.38 eV on average (70% of their mean size), and too low in 16. These checks, and any counts of repeated searches, are from calculations in our DFT code, another code. The quickest 26 of 28 steps that were searched afresh in both codes had the same sort of outcome, though in one a search found only a part of the path. Their r²SCAN+rVV10 barriers and other energies differed by a mean 0.018 eV (under 2%), and by at most 0.05 eV but for two reaction energies (0.13 and 0.28 eV), whose searches probably found different products. The other 2 weren't compared.", "In a random 44 steps with a whole barrier, a harder search from another seed moved that by a mean 0.04 eV (3%), and lowered no highest saddle by over 0.05 eV, but in two it found only a barrier 0.3 or 0.5 eV (5 or 48%) higher. Of eight with a partial or stray path, it lowered one by 1.05 eV (75% of those barriers' mean). Of 11 with no barrier, it gave a saddle in one. ", "Energies are electronic ones, extrapolated to no smearing, with no zero-point, thermal or entropy terms and no spin–orbit coupling. They hold for this slab and coverage, and the slab's size wasn't varied for this case.", "The usual search tries only some starts, at nearby pairs of sites, so for a dissociation it can miss a much easier route, such as an attack from another side or by a farther atom."], "doubts": ["The alloy is one random arrangement, with each layer half Ge and every dimer Si–Ge, whereas Ge gathers at a real face.", "Some of these results are doubtful; see the notes after them."], "reacting_bonds": {"mechanism_searched": "One P–F bond parts. The halves were drawn towards open atoms of the surface, but are free to end anywhere, or to part further.", "site_and_mechanism": "with only F drawn to Ge", "bonds_to_break": ["F74–P73"], "pairs_that_the_search_drew_together": ["Ge54–F74"]}, "outcome": "One saddle was found on the path. The lowest product found with no other bond of the gas parted is F (on 1 Si) + PF₂ (on 1 Ge and 1 Si).", "values": [{"quantity": "barrier", "definition": "The energy of the saddle less that of the adsorbed complex. The path itself starts 0.61 eV above the latter, and no barrier between those two was calculated.", "eV": {"r²SCAN+rVV10": 0.7, "HSE06-D3(BJ)": 0.73, "rev-vdW-DF2": 0.45, "RPBE": 0.65}}, {"quantity": "saddle's energy from the gas", "definition": "The energy of the saddle less that of the reactants apart. It's negative where the saddle lies below the gas's level.", "eV": {"r²SCAN+rVV10": -0.28, "HSE06-D3(BJ)": -0.24, "rev-vdW-DF2": -0.21, "RPBE": 0.46}}, {"quantity": "reverse barrier", "definition": "The energy of the saddle less that of the path's end.", "eV": {"r²SCAN+rVV10": 1.23, "HSE06-D3(BJ)": 1.21, "rev-vdW-DF2": 1.06, "RPBE": 1.35}}, {"quantity": "adsorption energy", "definition": "The energy of the adsorbed complex less that of the reactants apart. It's negative where the gas binds, before it reacts. Only places near the reacting sites were searched.", "eV": {"r²SCAN+rVV10": -0.98, "HSE06-D3(BJ)": -0.97, "rev-vdW-DF2": -0.66, "RPBE": -0.19}}, {"quantity": "reaction energy", "definition": "The energy of the path's end less that of the reactants apart. It's negative where the step releases energy. The product is the minimum in which this path ends, and may not be the lowest.", "eV": {"r²SCAN+rVV10": -1.51, "HSE06-D3(BJ)": -1.45, "rev-vdW-DF2": -1.27, "RPBE": -0.89}}, {"quantity": "reaction energy to the lowest product found", "definition": "The energy of the same bond's splitting, to the lowest product of a separate search over sites and conformers, which a learned potential proposed and DFT relaxed. No path to that product was calculated. This case's series take this value. In it P73 is bonded to F76, F75, Si51 and Ge54; F74 is bonded to Si55.", "eV": {"r²SCAN+rVV10": -2.13, "HSE06-D3(BJ)": -2.05, "rev-vdW-DF2": -1.84, "RPBE": -1.35}, "agreement": "The slab's 3 methods with dispersion agree on the sign, and span 0.29 eV, or 14% of r²SCAN+rVV10's value. RPBE, without dispersion, has the same sign as r²SCAN+rVV10."}], "states": {"about": "All of these are r²SCAN+rVV10's, unless a key names another method. An atom's number is its place in the cell, and a bonded neighbour is any atom within about 1.3 times the sum of the covalent radii, which at a saddle can be a mere contact. Energies count from the surface before the step, with any arriving gas far away. An imaginary wavenumber is from DFT's curvature along a direction that the optimiser's model gave, so its size is roughly a lower limit. A slab's gap and edges are those of the whole thin slab at its k-points, surface states and underside included, so they aren't the material's own. Those points omit Γ, so they can overstate even the slab's gap, and serve only to compare states. Where a molecule has no bound empty level, its LUMO is a state of its box. The dipole is the whole cell's, and is positive where its positive end is on top. Bader's charges are left out where their basins were doubtful, and on a slab with covalent bonds between like atoms, where their signs can mislead. Hirshfeld's are on another scale, and are usually several times smaller. ", "in_order": [{"state": "the surface before the step", "is": "a minimum", "bonded_neighbours_Å": {"Ge54": "Si55 2.46, Si43 2.49, Ge46 2.52"}, "hirshfeld_charges_e": {"Ge54": -0.05}, "gap_eV": {"r²SCAN+rVV10": 0.57, "HSE06-D3(BJ)": 0.92}, "band_edges_from_the_vacuum_eV": {"r²SCAN+rVV10": {"highest_filled": -5.29, "lowest_empty": -4.72}, "HSE06-D3(BJ)": {"highest_filled": -5.42, "lowest_empty": -4.51}}, "dipole_e_Å": -0.19}, {"state": "the arriving gas", "is": "a molecule of PF₃", "lengths_Å": {"F74–P73": 1.57}, "bonded_neighbours_Å": {"P73": "F74 1.57, F75 1.57, F76 1.57", "F74": "P73 1.57"}, "hirshfeld_charges_e": {"P73": 0.42, "F74": -0.14}, "homo_lumo_gap_eV": {"r²SCAN+rVV10": 7.1, "HSE06-D3(BJ)": 8.04}}, {"state": "the adsorbed complex", "is": "a minimum off the path, the lowest that was found with the gas whole, which may lie at another site", "energy_eV": -0.98, "lengths_Å": {"F74–P73": 1.54, "P73–Si53": 2.24, "P73–Ge50": 3.52}, "bonded_neighbours_Å": {"Ge50": "Si47 2.47, Si42 2.50, Si53 2.51", "Si53": "P73 2.24, Ge46 2.42, Ge45 2.42, Ge50 2.51", "P73": "F74 1.54, F75 1.54, F76 1.54, Si53 2.24", "F74": "P73 1.54"}, "hirshfeld_charges_e": {"Ge50": -0.08, "Si53": -0.01, "P73": 0.49, "F74": -0.09}, "gap_eV": {"r²SCAN+rVV10": 0.63, "HSE06-D3(BJ)": 1.0}, "dipole_e_Å": -0.02, "other_bonds_since_the_reactants": "Si53–P73 formed"}, {"state": "the path's start", "is": "a minimum", "energy_eV": -0.36, "lengths_Å": {"F74–P73": 1.59, "Ge54–F74": 4.83}}, {"state": "the saddle", "is": "a saddle", "energy_eV": -0.28, "lengths_Å": {"F74–P73": 1.71, "Ge54–F74": 4.62}, "bonded_neighbours_Å": {"Ge54": "Si55 2.47, Si43 2.47, Ge46 2.50", "P73": "F75 1.56, F76 1.57, F74 1.71", "F74": "P73 1.71, Si49 2.19"}, "hirshfeld_charges_e": {"Ge54": -0.07, "P73": 0.41, "F74": -0.11}, "gap_eV": {"r²SCAN+rVV10": 0.6, "HSE06-D3(BJ)": 0.96}, "dipole_e_Å": -0.22, "other_bonds_since_the_reactants": "Si49–F74 formed"}, {"state": "the path's end", "is": "a minimum", "energy_eV": -1.51, "lengths_Å": {"F74–P73": 4.34, "Ge54–F74": 4.95}, "bonded_neighbours_Å": {"Ge54": "P73 2.39, Si43 2.41, Si55 2.44, Ge46 2.45", "P73": "F76 1.59, F75 1.59, Ge54 2.39", "F74": "Si49 1.62"}, "hirshfeld_charges_e": {"Ge54": 0.0, "P73": 0.3, "F74": -0.21}, "gap_eV": {"r²SCAN+rVV10": 0.51, "HSE06-D3(BJ)": 0.81}, "dipole_e_Å": -0.35, "other_bonds_since_the_reactants": "Si49–F74 and Ge54–P73 formed"}]}, "structures": {"about": "Positions in Å of the reacting groups and the atoms that hold them, with the vacuum along +z. The minima and saddles are r²SCAN+rVV10's. The slab is periodic in its plane, so two bonded atoms may be printed a cell apart.", "the path's start": "Si43 4.07 9.75 13.85; Ge46 1.45 7.07 14.03; Si49 6.19 4.83 14.65; Ge54 2.37 8.91 15.46; Si55 0.61 10.38 14.61; P73 4.46 6.89 16.91; F74 5.52 5.84 17.45; F75 4.28 7.66 18.27; F76 3.21 5.94 17.03", "the saddle": "Si43 4.07 9.73 13.85; Ge46 1.42 7.06 13.99; Si49 6.17 4.92 14.81; Ge54 2.37 8.87 15.43; Si55 0.62 10.41 14.63; P73 4.31 6.92 16.46; F74 5.51 5.74 16.74; F75 4.79 7.79 17.66; F76 3.21 6.07 17.18", "the path's end": "Si43 4.15 9.79 13.80; Ge46 1.36 6.95 13.94; Si49 6.08 5.04 15.14; Ge54 2.29 8.93 15.06; Si55 0.50 10.52 14.58; P73 2.62 8.62 17.41; F74 5.61 5.59 16.59; F75 2.46 10.15 17.82; F76 1.14 8.14 17.75"}, "notes_on_the_results": {"doubts": ["The path's start lies 0.61 eV above the adsorbed complex. No path up to it was converged, so a higher saddle may lie there."]}, "run_times": ["search for the step's paths with the learned potential PET-MAD and D3(BJ) (76 atoms): 2,125 s on 16 vCPUs (AMD EPYC).", "starts for a second search with the learned potential PET-MAD and D3(BJ) (76 atoms): 288 s on 8 vCPUs (AMD EPYC).", "searches for saddles and their ends with a learned potential, and not DFT (76 atoms): 87 s on one shared H100.", "r²SCAN+rVV10 relaxation in VASP, with the learned potential PET-MAD choosing the steps (72 atoms): 555 s on 16 vCPUs (AMD EPYC).", "r²SCAN+rVV10 single point in VASP, after a rough start in RPBE, 9 runs (72 to 76 atoms): 936 to 1,878 s each on 32 vCPUs (AMD EPYC, Intel Xeon).", "r²SCAN+rVV10 relaxation of a molecule in VASP, with the learned potential PET-MAD choosing the steps (4 atoms): 199 s on 8 vCPUs (Intel Xeon).", "r²SCAN+rVV10 single point of a molecule in VASP, after a rough start in RPBE (4 atoms): 167 s on 8 vCPUs (AMD EPYC).", "r²SCAN+rVV10 search for saddles and their ends in VASP, with the learned potential PET-MAD choosing the steps (76 atoms): 7,131 s on 32 vCPUs (AMD EPYC).", "r²SCAN+rVV10 relaxation in VASP, with the learned potential PET-MAD choosing the steps, 5 runs (76 atoms): 302 to 530 s each on 32 vCPUs (Intel Xeon).", "rev-vdW-DF2 single point in VASP, after a rough start in RPBE, 5 runs (72 to 76 atoms): 622 to 1,301 s each on 16 vCPUs (AMD EPYC, Intel Xeon).", "RPBE single point in VASP, after a rough start in RPBE, 5 runs (72 to 76 atoms): 295 to 589 s each on 16 vCPUs (AMD EPYC, Intel Xeon).", "HSE06-D3(BJ) single point in VASP, after a rough start in RPBE, 5 runs (72 to 76 atoms): 713 to 3,523 s each on 32 vCPUs (AMD EPYC, Intel Xeon).", "rev-vdW-DF2 single point of a molecule in VASP, after a rough start in RPBE (4 atoms): 34 s on 8 vCPUs (AMD EPYC).", "RPBE single point of a molecule in VASP, after a rough start in RPBE (4 atoms): 20 s on 8 vCPUs (AMD EPYC).", "HSE06-D3(BJ) single point of a molecule in VASP, after a rough start in RPBE (4 atoms): 28 s on 8 vCPUs (AMD EPYC).", "r²SCAN+rVV10 force constants by finite differences in VASP, 4 runs (72 to 76 atoms): 2,427 to 7,270 s each on 32 vCPUs (Intel Xeon).", "r²SCAN+rVV10 force constants by finite differences in VASP (4 atoms): 601 s on 8 vCPUs (AMD EPYC)."]}